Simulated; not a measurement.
{"formula": "ScZrN", "space_group": "P3m1", "property": "Bader charges", "method": {"name": "r²SCAN, with Bader's analysis of the density", "program": "our DFT code", "known_error": "In our tests on over 100 crystals, our DFT code's and VASP's mean charges of an element differed by 0.01 e in the median, and by about 0.3 e at most, in perchlorates, where our DFT code's match a calculation with all the electrons."}, "notes": ["A Bader charge is not an oxidation state: in a salt it's usually smaller, and in an alloy it also counts how the atoms share the space.", "Our own script averages the atoms' charges, and gives any maximum of the density on a bond between two like atoms of a non-metal or metalloid to those atoms.", "Electrons between the atoms, as in an electride, count as an atom's unless the density has a maximum there.", "The remaining notes are on the crystal's structure and ground state.", "r²SCAN can give a metal moments that are too large, or that the real one lacks, and can choose the wrong order."], "values": {"mean_charges_e": {"Sc": 1.43, "Zr": 0.58, "N": -2.01}, "mean_basin_volumes_Å3": {"Sc": 12.4, "Zr": 22.7, "N": 13.6}}, "structure": {"cell": {"a": 3.243, "c": 5.351}, "sites": [["Sc", "1a", 0, 0, 0], ["Zr", "1b", "1/3", "2/3", 0.4634], ["N", "1c", "2/3", "1/3", 0.2241]], "relaxed_in": "r²SCAN", "starting_structure": "a calculated one from the Alexandria database"}, "ground_state": {"method": "r²SCAN", "program": "our DFT code", "energy_above_hull_meV_per_atom": 101, "magnetic_order": "ferromagnetic", "kind_of_order_is_decided_in_this_method": false}, "run_times": {"this_property": ["Our DFT code, r²SCAN single point with Bader charges (3 atoms, 5,200 k-points, spin-polarised): 85 s on 4 vCPUs (AMD EPYC)."]}}